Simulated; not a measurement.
{"formula": "SrSi7P10", "space_group": "P1", "property": "point defect", "of": {"defect": "Al on Si's site", "site": ["Si", "1a", 0.4875, 0.6384, 0.5226]}, "method": {"name": "r²SCAN supercell at one k-point, searched from several starting structures in PBEsol, corrected for its size, and set against HSE06's band edges", "program": "VASP 6.6.1, with our DFT code for the band edges and the permittivity, and pydefect 0.10.1 for the correction", "known_error": "Twenty-four acceptors' levels were 0.26 eV from measured ones on average, and mostly too deep; formation energies were 0.5 eV off for Schottky and Frenkel pairs, nearly all in halides, and a like calculation of neutral oxygen vacancies was 0.8 eV off."}, "notes": ["Only the nearest neighbours are listed, so longer bonds may be left out."], "caution": "Some of these results are doubtful; see the notes after them.", "values": {"stable_charges": null, "transition_levels": null, "formation_energy_with_fermi_level_at_valence_band_top_eV": null, "formation_energy_with_fermi_level_in_mid_gap_eV": null}, "structure": {"cell": {"a": 6.185, "b": 8.095, "c": 8.193, "alpha": 106.77, "beta": 99.14, "gamma": 105.19}, "sites": [["Sr", "1a", -0.0001, 0.0031, 0.0009], ["Si", "1a", 0.0431, 0.8233, 0.4481], ["Si", "1a", 0.2342, 0.5837, 0.0865], ["Si", "1a", 0.4197, 0.2963, 0.7406], ["Si", "1a", 0.4875, 0.6384, 0.5226], ["Si", "1a", 0.5702, 0.0096, 0.363], ["Si", "1a", 0.6662, 0.3803, 0.1713], ["Si", "1a", 0.9501, 0.4617, 0.6196], ["P", "1a", 0.1027, 0.3513, 0.8182], ["P", "1a", 0.2136, 0.7252, 0.6468], ["P", "1a", 0.28, 0.092, 0.4569], ["P", "1a", 0.3508, 0.4269, 0.2509], ["P", "1a", 0.443, 0.8462, 0.081], ["P", "1a", 0.5452, 0.1608, 0.9139], ["P", "1a", 0.6722, 0.5546, 0.7285], ["P", "1a", 0.7579, 0.9046, 0.5586], ["P", "1a", 0.8392, 0.2518, 0.3473], ["P", "1a", 0.9161, 0.6389, 0.1644]], "relaxed_in": "r²SCAN", "starting_structure": "a calculated one from the Open Quantum Materials Database"}, "ground_state": {"method": "r²SCAN", "program": "our DFT code", "energy_above_hull_meV_per_atom": 0, "magnetic_order": "none"}, "notes_on_the_results": {"notes": ["Charges from +1 to −1 were calculated, in a supercell of 54 atoms whose images lie 9.5 Å apart. There, at one mean-value k-point, away from Γ, VASP relaxed eight defect structures with PBEsol, and then, with r²SCAN, the best at each charge that the defect held. A relaxation stops, often at its first step in the second functional, once it is predicted to gain under 4 meV more in the first or 8 meV in the second, and that gain is counted. One that runs out of steps may have up to 50 meV left. The size correction (after Kumagai and Oba) uses a static permittivity of 14.8 to 19.0 by axis. Of three sites it is on the one that is lowest at a charge of −1, by 0.10 and 0.23 eV in PBEsol. Its other charges were started only there, and on another site its levels may differ. Of the seven sites that Si has, only three were calculated.", "The band edges are HSE06's, by our DFT code, 1.4 eV apart. Aligned by the mean electrostatic potential, HSE06's valence-band top lies 0.28 eV below r²SCAN's, and its conduction-band bottom 0.08 eV above r²SCAN's, whose gap is 1.00 eV with the supercell's settings. Unless it is said below, a deep level stays put while those edges move, so its depth changes by that edge's shift.", "The defect's levels aren't settled, since at a charge of +1 the whole cell rearranged. Started from the same rearrangement, the perfect supercell gains nothing that matters in PBEsol, so the rearrangement is the defect's own, and reaches too far for this cell.", "The study goes on without counting those runs of the defect, so none of the numbers below is settled. That leaves no calculated state at a charge of +1, though one there may be stable. It may lie far lower, so any formation energy below may be far too high, and any charge beyond those that were calculated is a guess. As the Fermi level rises through the gap, the defect's charge goes from 0 to −1. (0/−1) lies 0.25 eV above the valence-band top and 1.11 eV below the conduction-band bottom: its hole traps itself on a single P (one with 2 Si and 2 Sr neighbours). That comes from the closed shell's own orbital, counted from the band edge, which avoids the self-interaction that spreads such a carrier. This level moves with that edge, so HSE06's shift is no part of its depth. In our tests a carrier that spreads this far over its neighbours came out 0.2 to 0.3 eV too deep in a cell of the usual size. So this acceptor may really be shallow.", "At a charge of −1, it has 4 P at 2.34 to 2.37 Å, where Si had 4 P at 2.26 Å. At a charge of 0 the defect has the trapped hole. 46% of its orbital is on one P, with 14% on another P nearby. The first P's 2 bonds to Si, of 2.19 Å, lengthen by 0.04 Å, and its 2 bonds to Sr, of 3.40 to 3.47 Å, lengthen by between 0.01 and 0.72 Å. The P moves 0.42 Å relative to those neighbours.", "Formation energy, not settled: 0.61 eV with the Fermi level in mid-gap (1.05 eV at the valence-band top and −0.07 eV at the conduction-band bottom), under the conditions of growth that favour the defect most, with chemical potentials, counted from the elements at 0 K, of −1.41 eV for Al and −0.31 eV for Si, in equilibrium with solid SiP₂ from the Materials Project, solid Sr₃Si₈P₁₄ (structure by analogy) and solid AlP from the Materials Project. Where the energy is below zero, the defect would form until it had moved the Fermi level.", "At a charge of 0 the defect can capture an electron from the conduction-band bottom, which frees 1.11 eV. Its luminescence isn't settled, since its levels aren't, so these numbers are only for information. The atoms then move, by 4.6 amu^½ Å in mass-weighted distance, and give 0.34 eV to phonons, so the emission peaks at 0.77 eV. Of that relaxation, 0.06 eV is the correction for the cell's size, mostly for the ions' polarisation beyond it. The motion and its forces are only those within the cell. By the forces that set off that motion, the phonons' mean energy is 31 meV, and so the Huang–Rhys factor is 11. That makes the band 0.24 eV wide at half its height in the cold, and 0.33 eV at 300 K. The two states' parabolas cross 0.44 eV up, which is the classical barrier to capture without light. Any error in HSE06's gap passes into these energies.", "At a charge of +1 at least one starting structure didn't settle, or rearranged the whole cell, and is left out.", "These further numbers aren't settled. A state at a charge of +1 isn't counted, since the whole cell rearranged. If it is counted, then by r²SCAN's own states, at +1 and −1, without the trapped one, (+1/−1) lies 0.32 eV above the valence-band top.", "The remaining notes are on the crystal's structure and ground state.", "At its size, the gap in r²SCAN is typically 20 to 40% too narrow, by our tests, and can be under half the real one."]}, "run_times": {"this_property": ["Our DFT code, r²SCAN single point (18 atoms, 36 k-points): 31 s on 4 vCPUs (AMD EPYC).", "Our DFT code, HSE06 single point with band energies (18 atoms, 45 k-points, bands at 5 k-points): 3.4 min on 32 vCPUs (AMD EPYC).", "Our DFT code, r²SCAN single point with band energies (18 atoms, 60 k-points, bands at 4 k-points): 13 s on 16 vCPUs (AMD EPYC).", "Our DFT code, r²SCAN DFPT Γ-point phonons, permittivity and Born charges with their ground state (18 atoms, 80 k-points, further k-points of its own for the field's response): 3.3 min on 16 vCPUs (AMD EPYC).", "pydefect, finite-size charge corrections, 12 runs: 2 to 3 s each on 4 vCPUs, summing to 31 s.", "Its runs, timed or not, include those on the perfect crystal, and any on an element, but not those behind its hull of competing phases."]}}